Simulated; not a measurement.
{"formula": "Rb2SnSi3O9", "space_group": "P6_3/m", "property": "electric field gradients and quadrupole couplings", "method": {"name": "r²SCAN", "program": "dft", "known_error": "In our tests on 74 crystals, 83 quadrupole couplings of various elements lay typically 10% from the measured ones, and within 25% four times in five, though small ones can be far off."}, "notes": ["The gradients are for atoms at rest. Vzz is the tensor's principal value of largest size. A coupling is the size of eQVzz/h, for the isotope's tabulated quadrupole moment Q (Stone, IAEA, INDC(NDS)-0833, 2021). A site's number counts its element's sites in the structure's order.", "Spin–orbit coupling is left out, which can move the gradients at and beside Sn. In our tests it moved some heavy elements' by next to nothing, and Bi's in Bi₂Se₃ by over half.", "The remaining notes are on the crystal's structure and ground state.", "The gap in r²SCAN is typically 20 to 30% too narrow, by our tests."], "caution": "Some of these results are doubtful; see the notes after them.", "values": {"sites": {"Rb": {"Vzz_1e21_V_per_m2": 6.98, "asymmetry": 0.0, "Vzz_axis": "along c", "isotope": "87Rb", "quadrupole_coupling_size_MHz": 22.5, "highest_NQR_line_MHz": 11.3}, "Sn": {"Vzz_1e21_V_per_m2": -2.22, "asymmetry": 0.0}, "Si": {"Vzz_1e21_V_per_m2": 3.35, "asymmetry": 0.83}, "O1": {"Vzz_1e21_V_per_m2": 7.88, "asymmetry": 0.38, "isotope": "17O", "quadrupole_coupling_size_MHz": 4.88, "highest_NQR_line_MHz": 1.42}, "O2": {"Vzz_1e21_V_per_m2": 7.95, "asymmetry": 0.28, "isotope": "17O", "quadrupole_coupling_size_MHz": 4.92, "highest_NQR_line_MHz": 1.45}}}, "structure": {"cell": {"a": 7.002, "c": 10.079}, "sites": [["Rb", "4f", "1/3", "2/3", 0.0595], ["Sn", "2b", 0, 0, 0], ["Si", "6h", 0.3834, 0.1369, 0.25], ["O", "6h", 0.4959, 0.4073, 0.25], ["O", "12i", 0.0322, 0.7769, 0.6141]], "relaxed_in": "r²SCAN", "starting_structure": "a measured one from the Crystallography Open Database"}, "ground_state": {"method": "r²SCAN", "program": "dft", "energy_above_hull_meV_per_atom": 0, "magnetic_order": "none"}, "notes_on_the_results": {"notes": ["Where the asymmetry is near 1, Vzz's sign and axis say little."]}, "run_times": {"this_property": ["r²SCAN single point with electric field gradients (30 atoms, 108 k-points): 9 s on 16 vCPUs (AMD EPYC)."]}}